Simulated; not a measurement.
{"property": "binding of a point defect to a dislocation", "host": "SiC", "host_structure": "4H", "dislocation": "basal 90° Shockley partial", "burgers_vector": "1/3⟨1-100⟩, 1.78 Å long", "line": "⟨11-20⟩", "glide_plane": "(0001)", "core": "C core", "form": "glide set, with the single-period reconstruction, which in r²SCAN lies 0.08 eV/Å above the lowest form found", "defect": "Al in place of Si", "series": ["Substitutes for Si, and its vacancy, at the basal 90° Shockley partial (C core; single period) in 4H-SiC, by defect", "Al in place of Si at the dislocations of 4H-SiC, by dislocation"], "definition": "The defect's energy in the perfect crystal less that at its best place found at the core, each over the same cell without it, so that a positive value means attraction. The defect is defined by the atoms added and removed, and may take any shape. The main value has the Fermi level at the middle of each method's own gap, and on each side the charge that HSE06 makes stable there, among those found. The cores' own bands keep their filling.", "cell": "A periodic cell of 896 atoms, 12.3 Å long along the line, has two straight dislocations of opposite sign, joined by a ribbon of single Shockley stacking fault. Each lies 19 Å from the nearest other, and the cell was strained to cancel its mean stress, except along the line. The two cores are chemically unlike. One dislocation takes the defect.", "method": "Plane-wave PAW DFT in our DFT code, at 0 K, with no vibrations or spin–orbit coupling. Every run has a cutoff of 330 eV (the middle of its fade, and below the program's default for many elements) and Gaussian smearing of 0.01 eV. r²SCAN relaxed the structures, at its own lattice. The values in HSE06 and a dielectric-dependent r²SCAN hybrid (15.1% exact exchange, which is 1/ε∞ in r²SCAN) are single points on those. Each supercell's energy follows our DFT code's search for lower electronic states, magnetic ones included. The reference is a perfect supercell of 896 atoms with the same length along the line. Forces are under 0.02 eV/Å, at the k-point (¼, ¼, ¼). Charged cells have Kumagai and Oba's correction, with r²SCAN's static permittivity (a mean of 10.0), and the two cells are aligned by the potential at the atoms farthest from the cores. A charge counts only where our own test finds its carriers bound to the defect, and not spread through the cell or along a core. A carrier that only a hybrid's own relaxation would trap is missed.", "search": "At the core the learned potential PET-MAD made 56 relaxations, from unlike sites and from random leaps. At each charge of the main search another learned potential relaxed 33 starts. DFT relaxed 13 structures: the lowest of those and some sites picked for their strain or bonding, and at other charges its own lowest and some with a bond opened. The perfect crystal was searched likewise, with 6 in DFT.", "known_errors": "This kind of calculation missed its small check against measurements. In Si, r²SCAN binds neutral O 44% and neutral B 90% more strongly than measured, and neutral Au 53% more weakly, though measurements average over sites. A weaker check of sites, mostly against images of nitride alloys, passed with 9 of 10: in eight cases in GaN, AlN and diamond (four from one experiment) r²SCAN puts the solute on the observed side of the core, as its size alone would, and in GaN it picks the dislocation that gathers more Al, but not the one that gathers more Mg. Binding energies in other hosts, and the charge levels, are unchecked. In 15 repeats, a cell with 1.8 times the atoms changed r²SCAN's binding by 0.025 eV (3%) on average, and by up to 0.08 eV (20%) for a charged dopant in GaAs. In 5, a longer line changed it by 0.016 eV (1%) on average. In 29 random cases, two searches from different seeds, one twice as wide and neither with exchanges of atoms, gave main values within 0.05 eV in 25. For a vacancy and an interstitial in SiC they differed by 0.6 and 0.7 eV (19 and 66%). In 6 cases the energy at some charge differed by over 0.1 eV, so the other charges and the levels are less sure. On 67 bindings in 14 semiconductors, r²SCAN in VASP differed by 0.024 eV (2%) on average, and at most by 0.18 eV (43%), for Cu in InP. That leaves out five in which VASP ended in another spin state, and those in which it gave no value. In 58 tests of r²SCAN, PBEsol and RPBE on small cells, these settings gave forces within 0.5% of those at 600 eV with the default cores.", "charge": {"at_the_core": -1, "in_the_perfect_crystal": -1}, "binding_energy_eV": {"r²SCAN": 0.48, "HSE06": 0.47, "dielectric-dependent r²SCAN hybrid": 0.5}, "agreement": "All find attraction. They span 0.03 eV, or 6% of their mean size.", "by_charge": {"+1": {"r²SCAN at the core": "leaves holes in a band", "r²SCAN in the perfect crystal": "leaves holes in a band"}, "0": {"r²SCAN at the core": "4 C at 1.99–2.07 Å, 1.0 μB", "r²SCAN in the perfect crystal": "leaves holes in a band"}, "−1": {"r²SCAN at the core": "4 C at 1.98–2.05 Å, 0.0 μB", "r²SCAN in the perfect crystal": "4 C at 1.97–1.98 Å, 0.0 μB", "binding_eV": {"r²SCAN": 0.48, "HSE06": 0.47}}}, "charge_levels": {"about": "Transitions between the charges that count, in eV above the perfect crystal's valence edge, so with no shallow, hydrogen-like ones. HSE06 has only the charges that r²SCAN makes stable in or near its gap, at the core or in the crystal. The core's are given only within the window in which the clean core stays neutral, as judged by the clean array's bands and by opening a bond to trap two carriers.", "r²SCAN": {"crystal's_gap": 2.61, "in_the_perfect_crystal": "none found", "window": [0.51, 2.07], "at_the_core": "none found", "binding_eV_with_the_Fermi_level_at_the_window's_ends": [0.48, 0.48]}, "HSE06": {"crystal's_gap": 3.14, "in_the_perfect_crystal": "none found", "window": [0.51, 2.61], "at_the_core": {"0/−1": 0.74}, "binding_eV_with_the_Fermi_level_at_the_window's_ends": [0.7, 0.47]}}, "by_place": {"about": "r²SCAN's binding at each unlike place that it relaxed, with the charge −1 there and in the perfect crystal. The crystal has hexagonal and cubic sites, and the reference is the lower, so a place of the other sort includes their difference.", "columns": ["x from the core's middle (Å)", "y", "the clean site's volume (% over the crystal's)", "nearest atoms", "binding (eV)"], "rows": [[0.4, 3.1, 6.3, "4 C at 1.98–2.05 Å", 0.48], [1.6, 0.6, 2.7, "4 C at 1.91–2.06 Å", 0.27], [-1.6, 0.6, 2.1, "4 C at 1.91–2.08 Å", 0.23], [-5.8, -9.4, 0.3, "4 C at 1.97 Å", -0.06, "between the dislocations"], [1.2, -2.0, -5.9, "4 C at 1.92–2.00 Å", -0.32]]}, "structures_in_r²SCAN": {"about": "Of the main states. Atoms are given in Å from the guest, with z along the line, and at the core y normal to (0001). The crystal's nearest neighbours are 1.89 Å apart. A Löwdin charge depends on its basis, and suits only a comparison of the two places.", "clean_core": {"period_ang": 3.08, "in_6.16_ang_of_line": {"rings_of_3_4_5_or_7_atoms": {"5": 2, "7": 6}, "atoms_without_their_four_usual_neighbours": {"C bonded to 1 C and 3 Si": 4}}, "shortest_and_longest_bonds_ang": {"Si–C": [1.82, 1.99], "C–C": [1.72, 1.72]}, "least_and_greatest_bond_angle_deg": [96, 134]}, "at_the_core": {"ang_from_the_core's_middle": 3.1, "side": "away from the extra half-plane (stretched)", "clean_site's_Voronoi_volume_percent_over_the_crystal's": 6.3, "clean_site's_neighbours": {"C": 4}, "electron's_potential_energy_at_the_clean_site_over_the_far_atoms'_eV": -0.33, "nearest_atoms": "4 C at 1.98–2.05 Å", "ang_off_its_site": 0.02, "host_atoms_that_moved_over_0.3_bonds": 0, "Lowdin_charge_e": 0.82, "moment_added_to_the_cell_muB": 0.0, "charge_correction_eV": 0.07, "atoms": ["Al 0.00 0.00 0.00", "C 1.02 -0.62 -1.57", "C -0.01 2.03 -0.04", "C 1.03 -0.63 1.65", "C -1.95 -0.60 -0.20", "Si 1.17 -2.47 -1.28", "Si 0.03 0.00 3.06", "Si -2.77 0.08 1.34", "Si 0.02 0.00 -3.08", "Si -0.90 2.62 1.47", "Si 2.76 0.08 -1.51", "Si 1.77 2.62 -0.02", "Si 2.77 0.08 1.58", "Si -0.90 2.62 -1.58", "Si -2.07 -2.46 -0.40", "Si -2.78 0.08 -1.71", "C 0.36 -3.25 0.38", "Si 1.18 -2.49 1.83"]}, "in_the_perfect_crystal": {"nearest_atoms": "4 C at 1.97–1.98 Å", "ang_off_its_site": 0.0, "host_atoms_that_moved_over_0.3_bonds": 0, "Lowdin_charge_e": 0.83, "moment_added_to_the_cell_muB": 0.0, "charge_correction_eV": 0.07, "atoms": ["Al 0.00 0.00 0.00", "C -0.93 -0.66 1.61", "C -0.93 -0.66 -1.61", "C 1.86 -0.66 0.00", "C 0.00 1.98 0.00", "Si -0.02 -0.01 -3.07", "Si -0.02 -0.01 3.07", "Si -2.66 -0.01 -1.55", "Si 2.67 -0.01 -1.53", "Si -2.66 -0.01 1.55", "Si 2.67 -0.01 1.53", "Si -0.88 2.52 -1.53", "Si 1.76 2.52 0.00", "Si -0.88 2.52 1.53", "Si 1.79 -2.51 0.00", "Si -0.90 -2.51 -1.55", "Si -0.90 -2.51 1.55"]}}, "run_times": ["r²SCAN relaxation of the host alone in the dipole's cell, with a search for lower electronic states, in our DFT code (896 atoms): 529 s on 32 vCPUs (AMD EPYC).", "a search of a defect's sites and shapes, with the learned potential PET-MAD, 2 runs (896 atoms): 252 to 426 s each on 16 vCPUs (AMD EPYC).", "r²SCAN relaxation of the defect in the dipole's cell, with a search for lower electronic states, in our DFT code, 13 runs (896 atoms): 31 to 186 s each on one H100.", "relaxations with a learned potential, and not DFT, 6 runs (896 atoms): 8 to 16 s each on one shared H100.", "HSE06 single point of the defect in the dipole's cell, with a search for lower electronic states, in our DFT code, 2 runs (896 atoms): 60 to 65 s each on one H100.", "HSE06 single point of the host alone in the dipole's cell, with a search for lower electronic states, in our DFT code (896 atoms): 61 s on one H200.", "r²SCAN relaxation of carriers that the clean core traps, in the dipole's cell, with a search for lower electronic states, in our DFT code, 2 runs (896 atoms): 3,020 to 3,118 s each on 32 vCPUs (AMD EPYC).", "dielectric-dependent r²SCAN hybrid single point of the defect in the dipole's cell, with a search for lower electronic states, in our DFT code (896 atoms): 84 s on one H100.", "dielectric-dependent r²SCAN hybrid single point of the host alone in the dipole's cell, with a search for lower electronic states, in our DFT code (896 atoms): 83 s on one H100.", "r²SCAN relaxation of the host alone in the perfect supercell, with a search for lower electronic states, in our DFT code (896 atoms): 455 s on 32 vCPUs (AMD EPYC).", "r²SCAN relaxation of the defect in the perfect supercell, with a search for lower electronic states, in our DFT code, 6 runs (896 atoms): 30 to 53 s each on one H100.", "HSE06 single point of the defect in the perfect supercell, with a search for lower electronic states, in our DFT code (896 atoms): 62 s on one H100.", "HSE06 single point of the host alone in the perfect supercell, with a search for lower electronic states, in our DFT code (896 atoms): 61 s on one H200.", "dielectric-dependent r²SCAN hybrid single point of the defect in the perfect supercell, with a search for lower electronic states, in our DFT code (896 atoms): 86 s on one H100.", "dielectric-dependent r²SCAN hybrid single point of the host alone in the perfect supercell, with a search for lower electronic states, in our DFT code (896 atoms): 88 s on one H100."]}